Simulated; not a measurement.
{"series": "A molecule breaks one of a surface atom's bonds (the proton's relay: none; the surface: Ge(111), with one H on each top Ge atom; the site: 1; the bond: to *Ge (a back bond); the atom's end groups: I₂; the atom's bonds to the solid: 2; the earlier steps: 1 × HI)", "what_changes": "the etchant", "about": "These values are gathered from the members' own records, and the series may have further members that aren't given here. A pair of members is compared in the methods that have both. The methods disagree on it if two put it in opposite orders, each by more than any stated margin, and it's otherwise too close to tell if one is within that margin. Signs are counted likewise. A percentage is null where the mean size is within the margin. Agreement between methods doesn't show that they're right.", "quantities": [{"quantity": "the adsorption energy, in eV", "methods_and_checks": [{"for": ["HI"], "about": "Plane-wave PAW DFT on slabs in the DFT code, with no zero-point terms. A learned potential proposed the structures, r²SCAN+rVV10 converged them, and any other method is a single point on those. Where 17 saddles from the same search were set against experiments, mostly for small molecules on silicon and metals, r²SCAN+rVV10's energy from the gas was off by 0.38 eV on average (70% of their mean size), and too low in 16. Against seven measured activation energies of eliminations from silanes, halodisilanes and germanes in the gas, r²SCAN+rVV10 with zero-point terms was off by 0.18 eV on average (8%), and missed our mark on the changes between like reactions (0.28 eV off, or about 100% of their mean size). On those molecules ωB97M-V (7%) and CCSD(T) (5%) met our marks. The highest step of one atom's removal didn't predict the measured activation energies of eight whole etches of Si and SiO₂, and missed our mark. Three of those, all by halogens or their atoms, had a stage for which no path to a stable product was found, and the other five were off by 0.8 eV on average (about 80%). RPBE has no dispersion term, so can put a state that dispersion binds, as it does a large adsorbed molecule, far too high. The methods' agreement is therefore also counted without it."}, {"for": ["I₂"], "about": "Plane-wave PAW DFT on slabs in the DFT code, with no zero-point terms. A learned potential proposed the structures, r²SCAN+rVV10 converged them, and any other method is a single point on those. Where 17 saddles from the same search were set against experiments, mostly for small molecules on silicon and metals, r²SCAN+rVV10's energy from the gas was off by 0.38 eV on average (70% of their mean size), and too low in 16. Against seven measured activation energies of eliminations from silanes, halodisilanes and germanes in the gas, r²SCAN+rVV10 with zero-point terms was off by 0.18 eV on average (8%), and missed our mark on the changes between like reactions (0.28 eV off, or about 100% of their mean size). On those molecules ωB97M-V (7%) and CCSD(T) (5%) met our marks. The highest step of one atom's removal didn't predict the measured activation energies of eight whole etches of Si and SiO₂, and missed our mark. Three of those, all by halogens or their atoms, had a stage for which no path to a stable product was found, and the other five were off by 0.8 eV on average (about 80%). RPBE has no dispersion term, so can put a state that dispersion binds, as it does a large adsorbed molecule, far too high. The methods' agreement is therefore also counted without it. A value “on a cluster” is a hybrid's on the slab, corrected to the named method on a cluster that is cut from it, and so isn't independent of that hybrid's."}], "members": [{"member": "HI", "r²SCAN+rVV10": -0.27, "HSE06-D3(BJ)": -0.39, "rev-vdW-DF2": -0.27, "RPBE": 0.06}, {"member": "I₂", "note": "Its own record lists a doubt. In its product one of the etchant's halogens bridges two atoms.", "r²SCAN+rVV10": -0.63, "HSE06-D3(BJ)": -0.78, "rev-vdW-DF2": -0.62, "RPBE": 0.0, "ωB97M-V on a cluster": -0.57}], "agreement": {"margin": 0.03, "all methods but RPBE and ωB97M-V on a cluster": {"on_each_member's_sign": {"agree": 2, "disagree": 0}, "on_each_pair's_order": {"agree": 1, "disagree": 0}}, "all methods": {"on_each_member's_sign": {"agree": 0, "disagree": 1, "too_close_to_tell": 1}, "on_each_pair's_order": {"agree": 1, "disagree": 0}}, "HSE06-D3(BJ) against r²SCAN+rVV10": {"on_each_member's_sign": {"agree": 2, "disagree": 0}, "on_each_pair's_order": {"agree": 1, "disagree": 0}, "mean_difference": -0.135, "mean_absolute_difference_as_percent_of_the_mean_size": 30.0, "mean_absolute_difference_in_changes_between_members_as_percent_of_their_mean_size": 8.3}, "rev-vdW-DF2 against r²SCAN+rVV10": {"on_each_member's_sign": {"agree": 2, "disagree": 0}, "on_each_pair's_order": {"agree": 1, "disagree": 0}, "mean_difference": 0.005, "mean_absolute_difference_as_percent_of_the_mean_size": 1.1, "mean_absolute_difference_in_changes_between_members_as_percent_of_their_mean_size": 2.8}, "RPBE against r²SCAN+rVV10": {"on_each_member's_sign": {"agree": 0, "disagree": 1, "too_close_to_tell": 1}, "on_each_pair's_order": {"agree": 1, "disagree": 0}, "mean_difference": 0.48, "mean_absolute_difference_as_percent_of_the_mean_size": 106.7, "mean_absolute_difference_in_changes_between_members_as_percent_of_their_mean_size": 83.3}}}]}